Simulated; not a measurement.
{"formula": "GaTe", "space_group": "C2/m", "property": "an insulator's quasiparticle gap, as photoemission measures it", "method": {"name": "a repeat of G₀W₀, starting from the crystal as relaxed in r²SCAN+rVV10", "program": "VASP 6.6.1", "settings": {"start": "r²SCAN"}, "as_run": ["G₀W₀ was repeated only on a coarser k-mesh and with the smaller bases, with no estimate of the repeat's own error. The corrections for finer meshes and for the largest basis are our DFT code's in both results, and are unchecked."], "by_quantity": ["band gap, least direct gap: G₀W₀ from r²SCAN"], "the_first_calculation_in_general": "One step of many-body perturbation theory corrects a starting functional's band edges for screened exchange and correlation. Excitons, phonons and spin–orbit coupling, which usually lower absorption edges, are left out. Started from r²SCAN it averaged 0.1 eV above 24 simple solids' measured gaps, and started from HSE06 0.3, scattering by 0.2. From r²SCAN, shallow filled d levels left gaps too narrow, by 1.4 eV in CuCl and 0.5 in ZnO, probably partly because our basis is incomplete. Our DFT code calculates the quasiparticle levels. Our own scripts extrapolate them in plane waves and k-points, interpolate the corrections onto the crystal's denser bands, and for heavy atoms may estimate spin–orbit coupling from its effect in r²SCAN."}, "caution": "Some of these results are doubtful; see the notes after them.", "values": {"band_gap_by_G₀W₀_from_r²SCAN_in_eV": 1.92, "least_direct_gap_by_G₀W₀_from_r²SCAN_in_eV": 1.93, "excess_of_the_least_direct_gap_over_the_band_gap_by_G₀W₀_from_r²SCAN_in_eV": 0.02}, "structure": {"cell": {"a": 17.595, "b": 4.084, "c": 10.542, "beta": 105.27}, "sites": [["Ga", "4i", 0.0629, 0, 0.0825], ["Ga", "4i", 0.2604, 0, 0.6987], ["Ga", "4i", 0.3623, 0, 0.5829], ["Te", "4i", 0.0409, 0, 0.3254], ["Te", "4i", 0.3395, 0, 0.3248], ["Te", "4i", 0.345, 0, 0.9481]], "relaxed_in": "r²SCAN+rVV10", "starting_structure": "a measured one from the Crystallography Open Database"}, "notes_on_the_results": {"notes": ["VASP repeated G₀W₀ from r²SCAN on the ground state's structure, with its own PAW files, on 3 k-points. A band edge lies off that mesh, so the two codes are taken to differ there as they do on it. VASP also repeated the runs that extrapolate the basis, up to a cutoff of 165 eV in the screening, on a coarse mesh. The corrections for finer meshes and higher cutoffs are our DFT code's.", "Band gap by G₀W₀: 1.92 eV with VASP's runs in place of those of our DFT code, against 1.93 from our DFT code alone. The least direct gap is 1.93 eV, against 1.95.", "G₀W₀ was repeated only on a coarser k-mesh and with the smaller bases, with no estimate of the repeat's own error. The corrections for finer meshes and for the largest basis are our DFT code's in both results, and are unchecked."]}, "run_times": {"this_calculation": ["VASP, G₀W₀@r²SCAN quasiparticle energies with their ground state, 2 runs (12 atoms, 3 k-points): 11 min (960 bands, 100 eV screening cutoff) and 16 min (1,024 bands, 105 eV screening cutoff) on 16 vCPUs.", "VASP, G₀W₀@r²SCAN quasiparticle energies with their ground state (12 atoms, 3 k-points, 1,920 bands, 165 eV screening cutoff): 16 min on 60 vCPUs (Intel Xeon).", "Together these used 24 vCPU-hours."]}}